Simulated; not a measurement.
{"formula": "Ba3In2(PO4)4", "space_group": "P2_1/c", "property": "lattice thermal conductivity", "of": {"temperature_K": 600}, "method": {"name": "the phonons' Boltzmann equation with three-phonon, four-phonon and isotope scattering, and wave-like tunnelling between branches, on forces from r²SCAN", "program": "The DFT code, phono3py 4.13 and FourPhonon 1.3, with our own scripts for the force constants", "known_error": "In our test of r²SCAN near 300 K on 7 crystals with such strongly damped phonons, it was typically a factor of 1.4 from the measured value, and mostly too low."}, "notes": ["The crystal is taken as perfectly ordered, and any mixing of its elements on one kind of site, as in a solid solution, would usually lower the conductivity, and greatly if their masses differ widely.", "The conductivity is a mean over directions, for the perfect lattice as it is at 0 K, whether or not that survives to this temperature.", "The force constants were fitted to the forces in 70 randomly displaced supercells, with Born charges found by perturbation theory with r²SCAN.", "The strongest bonds set the cubic forces' share, which says little of a loosely held atom.", "The carriers' medians are weighted by the heat that each mode carries, and that of the free path needn't be the product of the other two. These medians follow whichever modes still carry the heat, so more scattering can raise them.", "Branches are counted from the lowest at each wavevector.", "The phonons' mesh has 75 wavevectors, and a listed mode's share of the heat is that of all its equivalent wavevectors together. The modes nearest Γ also stand for the longer waves that the mesh misses, so their shares, and those of the lowest frequencies, depend on the mesh. The four-phonon rates are sampled at random, so the lifetime and share of a mode that is scattered mostly that way can be far off.", "Tunnelling between branches is in the conductivity, and is left out of the shares of the heat and of the medians.", "An element's sites are numbered in the order in which the structure lists them.", "Wavevectors q are in the reciprocal axes of the conventional cell.", "The remaining notes are on the crystal's structure and ground state.", "The gap in r²SCAN is typically 20 to 30% too narrow, by our tests."], "caution": "Some of these results are doubtful; see the notes after them.", "structure": {"cell": {"a": 8.781, "b": 9.673, "c": 9.177, "beta": 114.71}, "sites": [["Ba", "2a", 0, 0, 0], ["Ba", "4e", 0.2705, 0.1823, 0.4373], ["In", "4e", 0.2593, 0.6292, 0.2601], ["P", "4e", 0.0432, 0.6308, 0.8623], ["P", "4e", 0.4157, 0.5855, 0.679], ["O", "4e", 0.0356, -0.0085, 0.7193], ["O", "4e", 0.0849, 0.7039, 0.733], ["O", "4e", 0.081, 0.221, 0.6046], ["O", "4e", 0.2019, 0.5918, 0.0118], ["O", "4e", 0.2942, 0.623, 0.5063], ["O", "4e", 0.341, 0.0366, 0.232], ["O", "4e", 0.4068, 0.0554, 0.8098], ["O", "4e", 0.4396, 0.7131, 0.7908]], "relaxed_in": "r²SCAN", "starting_structure": "a calculated one from the Materials Project"}, "values": {"conductivity_W_per_m_K": 0.97, "conductivity_by_axis_W_per_m_K": {"a": 0.85, "b": 0.95, "c": 1.1}, "principal_conductivities_W_per_m_K": [0.85, 0.95, 1.1], "isotopically_pure_conductivity_W_per_m_K": 0.97, "conductivity_in_100_nm_grains_W_per_m_K": 0.92, "conductivity_by_axis_within_one_100_nm_grain_W_per_m_K": {"a": 0.81, "b": 0.91, "c": 1.0}, "frequency_below_which_heat_is_carried_in_100_nm_grains_cm-1": {"50%": 42, "90%": 207}, "percent_of_heat_by_the_lowest_three_branches_in_100_nm_grains": 69, "lattice_thermal_diffusivity_mm2_per_s": 0.38, "isochoric_heat_capacity_MJ_per_m3_K": 2.57, "heat_carriers": {"median_free_path_nm": 9.0, "median_speed_km_per_s": 2.4, "median_lifetime_ps": 3.6, "percent_of_heat_capacity_that_carries_half_the_heat": 0.38}, "frequency_below_which_heat_is_carried_cm-1": {"50%": 39, "90%": 188}, "percent_of_heat_by_frequency_cm-1": {"0 to 50": 69, "50 to 100": 13, "100 to 150": 5, "150 to 200": 3, "200 to 250": 1, "250 to 300": 1, "300 to 350": 2, "over 350": 4}, "percent_of_heat_by_branch": {"1": 28, "2": 28, "3": 16, "4": 1, "5": 2, "6": 1, "7 to 150": 24}, "modes_that_carry_the_most_heat": [{"branch": 3, "at": "q = (0, 0, 1/5)", "equivalent_wavevectors": 2, "frequency_cm-1": 46, "speed_km_per_s": 4.9, "lifetime_ps": 4.7, "percent_of_heat": 5.5}, {"branch": 1, "at": "q = (1/5, 1/3, −1/5)", "equivalent_wavevectors": 4, "frequency_cm-1": 32, "speed_km_per_s": 2.9, "lifetime_ps": 4.8, "percent_of_heat": 4.9}, {"branch": 1, "at": "q = (1/5, 1/3, 0)", "equivalent_wavevectors": 4, "frequency_cm-1": 31, "speed_km_per_s": 3.0, "lifetime_ps": 4.3, "percent_of_heat": 4.8}, {"branch": 3, "at": "q = (1/5, 0, 0)", "equivalent_wavevectors": 2, "frequency_cm-1": 37, "speed_km_per_s": 4.7, "lifetime_ps": 3.7, "percent_of_heat": 4.1}, {"branch": 2, "at": "q = (1/5, 0, −1/5)", "equivalent_wavevectors": 2, "frequency_cm-1": 28, "speed_km_per_s": 3.0, "lifetime_ps": 8.9, "percent_of_heat": 4.1}, {"branch": 2, "at": "q = (0, 0, 1/5)", "equivalent_wavevectors": 2, "frequency_cm-1": 24, "speed_km_per_s": 2.9, "lifetime_ps": 10.0, "percent_of_heat": 4.0}, {"branch": 2, "at": "q = (1/5, 0, 0)", "equivalent_wavevectors": 2, "frequency_cm-1": 26, "speed_km_per_s": 2.9, "lifetime_ps": 9.2, "percent_of_heat": 3.9}, {"branch": 2, "at": "q = (0, 1/3, 0)", "equivalent_wavevectors": 2, "frequency_cm-1": 37, "speed_km_per_s": 2.7, "lifetime_ps": 6.1, "percent_of_heat": 3.9}], "heat_capacity_weighted_anharmonic_linewidth_percent_of_frequency": 6.2, "that_linewidth_without_four_phonon_scattering_percent": 3.9, "cubic_forces_at_classical_thermal_displacements_percent_of_harmonic": 19, "four_phonon_percent_of_heat_carrying_phonons_scattering": 24, "tunnelling_percent_of_conductivity": 52}, "ground_state": {"method": "r²SCAN", "program": "dft", "energy_above_hull_meV_per_atom": 0, "magnetic_order": "none"}, "notes_on_the_results": {"notes": ["The direction of the lowest principal value lies 4° from a.", "The conductivity would be 18% higher without four-phonon scattering, and unchanged in the relaxation-time approximation.", "Our own correction for the longest sound waves, which phono3py's mesh samples poorly, gives 10% of the conductivity.", "The grains' walls are taken to scatter every phonon. The conductivity in grains includes 0.51 W/(m K) of tunnelling, which was calculated again with the walls' scattering added to the modes' widths. The values by axis within one grain include tunnelling.", "Tunnelling isn't calculated again for the mean values without four-phonon scattering and with one isotope of each element, but is held at 0.51 W/(m K).", "By the fitted force constants, the lowest optical mode at Γ is 55 cm⁻¹, with 85% of its kinetic energy on Ba (85% on Ba2) and 11% on O; and the lowest mode of the waves that double the cell, at q = (1/2, 0, 0), is 33 cm⁻¹, with 62% of its kinetic energy on Ba (52% on Ba2 and 10% on Ba1), 18% on O and 11% on In. Under 40 cm⁻¹ the fit can be off by tens of cm⁻¹, and can hide a weak instability. A mode can be low because its atoms are heavy, so these shares needn't show which atom is held most loosely.", "At 600 K its phonons are strongly damped. Heat then also shifts their frequencies, which is left out, and can change the value by a third or more.", "A separate calculation of its harmonic spectrum, by frozen waves, found no imaginary mode at its own wavevectors."]}, "run_times": {"this_property": ["Drawing of randomly displaced supercells: 10 s on 4 vCPUs (AMD EPYC).", "r²SCAN single point, 74 runs: from 10 s (150 atoms, 1 k-point) to 71 s (250 atoms, 4 k-points) on 16 vCPUs (AMD EPYC), summing to 34 min.", "r²SCAN DFPT permittivity and Born charges with their ground state (50 atoms, 16 k-points, further k-points of its own for the field's response): 56 s on 16 vCPUs (AMD EPYC).", "phono3py and FourPhonon, phonon Boltzmann transport with three-phonon scattering and randomly sampled four-phonon processes, after a fit of force constants to given forces (50 atoms, 75 three-phonon q-points): 25 min on 16 vCPUs (AMD EPYC).", "Together these used 16 vCPU-hours."]}}